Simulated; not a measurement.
{"formula": "CuNi2AsO6", "space_group": "P1", "property": "magnetic ordering temperature, exchange couplings and magnons", "method": {"name": "r²SCAN+U (U = 3 eV on Cu and 2.4 eV on Ni) fit to collinear orders' energies, with a classical Monte Carlo", "program": "The DFT code and UppASD 6.0.2", "known_error": "On oxides and fluorides with a U it was mostly too low, and came within a quarter of the measured ordering temperature for 7 of 9 in our first test but only 1 of 11 in a second, where it gave 0.1 to 2 times the measured one, and it was far too high for a ferromagnetic iodide."}, "notes": ["The couplings are from the energies of collinear orders, with the relaxed crystal held. 27 runs were made, in cells of up to 20 atoms. The k-meshes have 90 to 210 points.", "The magnons are from linear spin-wave theory without anisotropy.", "Without a U, this fit gave KCuF₃ five times its measured temperature, so with spins on Cu its temperatures may be far too high.", "The Curie–Weiss temperature is much rougher than an ordering temperature, and can have the wrong sign where couplings compete.", "A coupling's neighbours are the number of such pairs that an atom of its first site has, on average.", "With a U the couplings and magnons may still be too strong. Classical spins order too low, which can hide that in the temperature.", "An element's sites are numbered as they come in the structure.", "The remaining notes are on the crystal's structure and ground state.", "In our tests on ten oxides and oxychlorides of divalent Cu, the gap in r²SCAN with a U missed measured ones by 0.4 eV on average, and was from 1.0 too narrow to 0.4 too wide.", "r²SCAN+U can choose the wrong magnetic order, or give one to a crystal that really has none.", "Where Cu is beyond divalent, the gap and the moments can be false: r²SCAN with a U gave both to LaCuO₃, whose films are paramagnetic metals (Wang et al., arXiv:2504.07369, 2025)."], "caution": "Some of these results are doubtful; see the notes after them.", "structure": {"cell": {"a": 4.814, "b": 5.013, "c": 5.224, "alpha": 64.41, "beta": 89.5, "gamma": 60.81}, "sites": [["Cu", "1a", 0, 0, 0], ["Ni", "1a", 0.2015, 0.5906, 0.5996], ["Ni", "1a", 0.7191, 0.561, 0.1361], ["As", "1a", 0.5084, 0.9709, 0.5403], ["O", "1a", 0.1446, 0.0777, 0.3243], ["O", "1a", 0.3143, 0.0836, 0.8127], ["O", "1a", 0.4404, 0.4042, 0.3611], ["O", "1a", 0.5792, 0.5245, 0.7875], ["O", "1a", 0.7956, 0.7944, 0.3344], ["O", "1a", 0.9104, 0.778, 0.8061]], "relaxed_in": "r²SCAN+U (U = 3 eV on Cu and 2.4 eV on Ni)", "starting_structure": "a calculated one from the Alexandria database"}, "values": {"neel_temperature_K": 109, "mean_field_temperature_K": 169, "curie_weiss_temperature_K": 34, "model_keeps_the_order": true, "magnon_bandwidth_meV": 123, "fastest_magnon_speed_km_per_s": 10, "slowest_magnon_speed_km_per_s": 7.3, "mean_spins_with_what_they_induce_μB": {"Cu": 1.0, "Ni1": 1.0, "Ni2": 2.0}, "chief_couplings": [{"pair": "Cu–Ni1", "distance_Å": 2.74, "neighbours": 1, "spins": "parallel", "J_meV": 4.8}, {"pair": "Cu–Ni1", "distance_Å": 3.39, "neighbours": 1, "spins": "opposed", "J_meV": -4.8}, {"pair": "Cu–Ni1", "distance_Å": 3.41, "neighbours": 1, "spins": "opposed", "J_meV": -1.4}, {"pair": "Cu–Ni2", "distance_Å": 2.87, "neighbours": 1, "spins": "opposed", "J_meV": 0.9}, {"pair": "Cu–Ni2", "distance_Å": 2.95, "neighbours": 1, "spins": "parallel", "J_meV": 1.0}, {"pair": "Cu–Ni2", "distance_Å": 3.94, "neighbours": 1, "spins": "opposed", "J_meV": -0.8}, {"pair": "Ni1–Ni2", "distance_Å": 3.46, "neighbours": 1, "spins": "parallel", "J_meV": 2.0}, {"pair": "Ni1–Ni2", "distance_Å": 3.62, "neighbours": 1, "spins": "parallel", "J_meV": 12.8}, {"pair": "Ni1–Ni2", "distance_Å": 3.67, "neighbours": 1, "spins": "parallel", "J_meV": 12.5}, {"pair": "Ni1–Ni2", "distance_Å": 3.72, "neighbours": 1, "spins": "opposed", "J_meV": -4.4}, {"pair": "Ni1–Ni2", "distance_Å": 3.97, "neighbours": 1, "spins": "opposed", "J_meV": -10.2}]}, "ground_state": {"method": "r²SCAN+U", "program": "dft", "energy_above_hull_meV_per_atom": 70, "magnetic_order": "antiferromagnetic"}, "notes_on_the_results": {"notes": ["They are fitted to E = −Σ J e·e over pairs of unit vectors, so a positive J favours parallel spins. There are 16 couplings, out to 4.8 Å, which take in those of longer bonds. Of the couplings, 5 are too small to tell from none, and taken as none. The fit has no separate term for one bond within that reach, at 4.81 Å, so its coupling is either missing or taken in by others. The fit misses the energies by 0.37 meV per spin, where those energies span 28 meV per spin. So large a misfit could hide weak couplings that matter, so the results are rough.", "All of one atom's couplings add up to: Cu +12.0, Ni1 +52.9, Ni2 +42.9 meV. In such a sum each counts as positive where it favours this order. In the model, parallel spins lie 14 meV per spin above this order, with the structure held.", "In the model this order is stable against every small turn, so no spiral, canting or other order lies lower.", "With the same couplings, quantum spins that all had one S would have mean-field and Curie–Weiss temperatures (S + 1)/S times as large as these classical ones. But the model's moments differ in size, and if the real spins do too, no such factor holds."]}, "run_times": {"this_property": ["r²SCAN+U single point, 27 runs (spin-polarised): from 15 s (10 atoms, 210 k-points) to 35 s (20 atoms, 108 k-points) on 16 vCPUs (AMD EPYC), summing to 11 min.", "UppASD, classical Heisenberg Monte Carlo temperature scan with the model's ground state and spin waves (6 spins and 22 couplings per cell, supercells of some thousands of spins): 24 s on 16 vCPUs (AMD EPYC).", "Together these used 3.0 vCPU-hours."]}}